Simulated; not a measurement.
{"material": "amorphous Si₆₇Zr₁₇Al₉Mg₇ oxynitride with 28% N", "nominal_atomic_percent": {"Al": 3.39, "Mg": 2.64, "N": 17.45, "O": 44.87, "Si": 25.25, "Zr": 6.41}, "how_its_cells_were_made": "The learned potential PET-MAD-S 1.6 cooled 6 melts of about 100 atoms (starting temperature 3700 to 4500 K) at 81 to 99 K/ps, with its pressure corrected to DFT's, to 45% of their starting temperature, and then to 300 K in a few ps. VASP, in r²SCAN+rVV10 without spin, then relaxed each glass's atoms and volume at 0 K. Springs kept the hot anions from pairing. So fast a quench leaves more disorder than a real glass has, and the composition may really crystallise or unmix.", "cell": "Number 5 of 6. One cell's values scatter about the glass's.", "atoms_in_the_cell": {"Al": 4, "Mg": 2, "N": 18, "O": 47, "Si": 26, "Zr": 7}, "structure": {"method": "A learned potential's quench, last relaxed in r²SCAN+rVV10 by our DFT code.", "cubic_cell_side_angstrom": 10.763, "positions_angstrom": {"Al": [[7.55, 9.3, 9.38], [4.72, 2.61, 1.85], [4.81, 1.34, 7.89], [4.92, 2.06, 4.67]], "Mg": [[2.28, 8.0, 2.75], [1.71, 5.54, 0.3]], "N": [[6.48, 1.94, 3.84], [8.38, 6.86, 1.89], [0.22, 2.42, 2.65], [5.86, 5.48, 2.38], [6.9, 5.8, 7.46], [2.65, 9.93, 2.03], [10.24, 9.06, 6.06], [4.7, 6.07, 9.48], [6.4, 7.65, 3.84], [8.96, 4.43, 3.74], [3.73, 1.56, 3.32], [5.42, 0.68, 1.59], [3.84, 6.56, 3.97], [6.93, 5.23, 10.14], [9.26, 3.75, 0.63], [6.93, 0.18, 9.83], [8.47, 1.29, 1.9], [0.61, 7.74, 3.74]], "O": [[1.15, 6.93, 7.11], [6.64, 3.14, 1.65], [2.54, 1.41, 0.53], [9.04, 4.58, 8.54], [6.35, 8.02, 9.16], [3.63, 4.05, 2.6], [9.38, 5.45, 6.06], [4.54, 9.77, 10.46], [10.04, 2.94, 6.1], [10.31, 10.53, 3.62], [0.05, 8.01, 0.66], [0.18, 0.25, 1.13], [5.05, 4.15, 4.8], [8.97, 8.28, 3.95], [8.47, 8.73, 10.68], [7.26, 10.1, 3.15], [0.45, 0.94, 7.45], [9.5, 6.19, 10.35], [9.26, 7.2, 7.78], [4.64, 1.44, 9.72], [3.27, 6.5, 1.4], [2.3, 4.4, 4.86], [4.49, 9.47, 3.67], [2.34, 4.67, 9.17], [1.77, 9.81, 10.31], [4.89, 3.69, 8.66], [2.04, 7.22, 10.02], [8.94, 0.66, 6.04], [3.61, 8.21, 8.31], [0.21, 8.71, 8.72], [3.99, 5.43, 6.63], [7.49, 3.7, 5.72], [4.62, 2.23, 6.33], [4.98, 10.42, 7.49], [2.53, 10.1, 6.7], [7.41, 2.63, 10.16], [1.87, 1.56, 5.41], [8.49, 9.77, 8.03], [6.55, 2.0, 7.78], [2.84, 1.64, 8.02], [1.23, 3.6, 0.31], [9.04, 1.74, 8.43], [4.45, 8.31, 5.92], [4.43, 3.63, 0.31], [0.39, 5.21, 2.01], [7.43, 9.36, 5.7], [5.75, 7.81, 1.15]], "Si": [[3.92, 9.29, 7.13], [8.75, 9.88, 6.5], [10.66, 7.95, 7.33], [4.81, 8.0, 4.38], [8.64, 4.82, 10.13], [9.81, 1.61, 7.02], [6.67, 6.97, 2.19], [4.18, 5.62, 2.46], [1.95, 0.85, 6.88], [7.53, 1.51, 8.97], [4.0, 10.7, 2.65], [8.62, 5.77, 7.47], [9.22, 7.5, 0.52], [6.95, 0.83, 2.65], [0.04, 3.67, 1.43], [10.45, 9.0, 4.33], [10.14, 0.89, 2.39], [1.78, 0.01, 0.85], [8.02, 2.62, 0.9], [9.07, 4.01, 5.37], [5.44, 0.31, 10.59], [7.48, 8.89, 4.17], [0.94, 8.46, 10.1], [5.33, 4.53, 10.02], [6.33, 6.43, 8.94], [3.69, 5.19, 5.05]], "Zr": [[4.27, 7.88, 10.54], [2.85, 2.76, 9.82], [1.97, 2.69, 3.84], [5.83, 3.96, 6.88], [2.78, 6.28, 8.1], [6.93, 4.02, 3.53], [9.9, 6.32, 3.25]]}}, "density": {"method": "The volume that VASP's r²SCAN+rVV10 gave after the learned potential's quench.", "known_error": "It was 4% from the measured density (root mean square) in 45 oxide glasses and dense films.", "g_per_cm3": 3.37}, "thermal_conductivity": {"method": "Calculated by the harmonic theory of Allen and Feldman, in r²SCAN+rVV10 without spin, by our plane-wave PAW DFT code. That relaxed the cell's atoms again at its volume, to 0.003 eV/Å, and found its force constants by perturbation theory, at 500 eV and Γ. They were interpolated to 4×4×4 wavevectors, with the long-ranged forces of the Born charges. A mode's diffusivity sums its couplings to the others by the heat flux, and we gave that sum's delta function a Gaussian's standard deviation of 1.4 meV, which is four spacings of the lower half of the modes. The modes have Bose–Einstein statistics, and the structure is frozen at every temperature. Anharmonicity, the long free paths of sound waves, any electrons' heat and a film's interfaces are left out.", "known_error": "It usually reads low, and it failed its check on films. For about 55 bulk oxide glasses at room temperature, it gave a median 0.8 of the measured value, and 0.65 to 1.1 for eight in ten. About a quarter of those were measured as diffusivities, which we multiplied by our own heat capacities. For 19 oxide and nitride films the median was 0.8 too, but that range was 0.5 to 1.6, and it predicted the changes between one laboratory's films no better than assuming none. In–Zn and In–Ga–Zn oxides read 0.45 to 0.75, and no oxide of Hf or Zr could be checked. Other temperatures are nearly unchecked, and the cold values can be much lower still, as Si₃N₄'s was at 100 K.", "at_300_k_w_per_m_k": 1.0, "along_x_y_and_z_at_300_k_w_per_m_k": [0.887, 1.13, 0.989], "by_temperature_w_per_m_k": {"100 K": 0.446, "150 K": 0.655, "200 K": 0.807, "250 K": 0.919, "300 K": 1.0, "400 K": 1.12, "500 K": 1.19, "600 K": 1.23}}, "dielectric_response": {"method": "Perturbation theory in r²SCAN+rVV10 by our DFT code, on a shifted 2×2×2 mesh, with the ions' part from the harmonic modes at Γ. One soft mode can dominate that part in a cell.", "known_error": "These weren't themselves checked against measurements. In 356 oxide cells both constants were a median 2% above those of a method in VASP, whose static constant erred by about 25% against measured oxides. That one was 1.6 to 1.8 times too high for five of nine films with much La or Zr, and only 0.4 to 0.6 of the four highest measured constants, those of Nb₂O₅, SrTa₂O₆, LaLuO₃ and a bismuth borate.", "electronic_dielectric_constant": 3.4, "static_dielectric_constant": 8.79, "mean_born_charges_e": {"Al": 2.83, "Mg": 2.13, "N": -2.31, "O": -1.99, "Si": 3.35, "Zr": 4.64}}, "run_times": ["r²SCAN+rVV10 relaxation, perturbation theory with a field and Allen–Feldman sums in our DFT code (104 atoms): 473 s on 16 vCPUs (AMD EPYC)."]}